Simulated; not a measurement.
{"formula": "NiAuIn4", "space_group": "P4/mmm", "property": "electric field gradients and quadrupole couplings", "method": {"name": "r²SCAN", "program": "dft", "known_error": "These runs use's own PAW data, which differ from the ground state's."}, "notes": ["The gradients are for atoms at rest. Vzz is the tensor's principal value of largest size. A coupling is the size of eQVzz/h, for the isotope's tabulated quadrupole moment Q (Stone, IAEA, INDC(NDS)-0833, 2021).", "Spin–orbit coupling is left out, which can move the gradients at and beside Au and In. In our tests it moved some heavy elements' by next to nothing, and Bi's in Bi₂Se₃ by over half."], "caution": "Some of these results are doubtful; see the notes after them.", "structure": {"cell": {"a": 4.45, "c": 6.503}, "sites": [["Ni", "1a", 0, 0, 0], ["Au", "1d", 0.5, 0.5, 0.5], ["In", "4i", 0, 0.5, 0.2305]], "relaxed_in": "r²SCAN", "starting_structure": "a calculated one from the Alexandria database"}, "values": {"sites": {"Ni": {"Vzz_1e21_V_per_m2": null}, "Au": {"Vzz_1e21_V_per_m2": -3.19, "asymmetry": 0.0, "Vzz_axis": "along c", "isotope": "197Au", "quadrupole_coupling_size_MHz": 42.2, "highest_NQR_line_MHz": 21.1}, "In": {"Vzz_1e21_V_per_m2": -5.4, "asymmetry": 0.74, "isotope": "115In", "quadrupole_coupling_size_MHz": 101, "highest_NQR_line_MHz": 16.0}}}, "ground_state": {"method": "r²SCAN", "program": "dft", "energy_above_hull_meV_per_atom": 2, "magnetic_order": "none"}, "notes_on_the_results": {"notes": ["In 10²¹ V/m², Vzz comes out as +0.22 (asymmetry 0.00) at Ni. That isn't given as a value, since it changes much with the k-points.", "At Au, a coarser mesh of k-points changes the gradient by 16%.", "By Löwdin's projections in the DFT code, Au's d orbitals hold 9.60 electrons, and dxy + dx²−y² − (dxz + dyz)/2 − dz² is +0.02, with z along the axis of Vzz. These counts move charge from anions to cations, so they compare only between sites with like neighbours, and to about 0.03 electron. A positive imbalance makes Vzz more positive, but uneven p orbitals, which aren't counted, often outweigh it.", "The gradient at Au is less sure than the known error says. Those of linear gold(I) were 11 to 38% too small, and those of square-planar gold(III) up to 1.9 mm/s off, most of all where the measured one is near zero.", "At In, a coarser mesh of k-points may change the gradient by up to a quarter, or by 0.04 × 10²¹ V/m² where it is small."]}, "run_times": {"this_property": ["r²SCAN single point with electric field gradients (6 atoms, 2,916 k-points): 49 s on 4 vCPUs (Intel Xeon).", "r²SCAN single point with electric field gradients on a coarser k-mesh as a check (6 atoms, 1,372 k-points): 20 s on 4 vCPUs (Intel Xeon).", "r²SCAN single point (6 atoms, 640 k-points): 16 s on 4 vCPUs (AMD EPYC).", "Together these used 5.7 vCPU-minutes."]}}